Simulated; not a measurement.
{"material": "Ba on Cd₂SeTe(001)", "family": "semiconductors under one contact", "design": {"semiconductor": "Cd2SeTe", "face": "(001)", "contact": "Ba"}, "name": "Ba on Cd₂SeTe(001)", "semiconductor": "Cd2SeTe", "semiconductor_face": "(001)", "contact": "Ba", "contact_structure": "bcc", "contact_space_group": "Im-3m", "spin": "none, so any magnetic order is left out", "terminating_element": null, "segregated_element": null, "method": "Periodic cells of alternating semiconductor and contact, each with two interfaces and its own orientation of the contact, which takes the strain. The learned potential PET-MAD chose each cell's endings and arrangement. Our DFT code then relaxed all but the semiconductor's middle in r²SCAN (PAW, 480 eV). A barrier joins r²SCAN's Fermi level to the bulk's HSE06 band edges through the electrostatic potential in that middle, with spin–orbit coupling in the valence edge. It and the interface energy are means of the cell's two interfaces. The interface energy is against the bulk semiconductor and the strained contact, whose strain energy is the learned potential's, at the chemical potentials given, which are in the middle of any range that is left free, and against the pure element for any added atoms. That with no reservoir has each cell at the potentials that favour it least, of those that the two crystals allow with the difference between the two mixed elements held as given. A relaxation has settled once its forces are under 0.12 eV/Å and the next step promises under 0.03 eV, or once they are under 0.35 eV/Å and two steps have gained under 0.03 eV.", "check_against_measurements": {"summary": "The calculated electron barriers were compared with 84 published values, for cleanly laid metals and a few silicides on 16 semiconductors, and their difference between two semiconductors under one contact was 0.42 eV off (root mean square), or 0.38 eV without two partly finished cases. Diamond, SiC, GaN and ZnO were then set aside, as their barriers had been 0.6 to 1.2 eV off in separate checks of changing the contact, and on the other eleven it was 0.30 eV off, against 0.58 eV for predicting none, with barriers that were 0.16 eV too low on average, and nearly 0.4 eV on ZnS, ZnTe and CdTe. The difference between two contacts on one III–V crystal was worse than predicting none, and so was that between two nitrides or other such compounds on Si or Ge. On Ge, counting a later comparison, six of the seven contacts that were calculated under 0.35 eV measure 0.49 to 0.60. The ordered alloys, InAs, GaSb, AlSb, AlP, BP, BAs, BeTe, CdSe, the polar faces of CdS, compound contacts on any of these but Si and Ge, hole barriers, interface energies and the effect of changing the face are unchecked.", "properties": {"electron barrier": {"bar": "missed, with an error in a change of 0.42 eV, against a bar of 0.40 and 1.50 for predicting no change, once two partly finished cases are counted", "least_change_taken_as_resolved": "0.45 eV"}}, "failed": {"a barrier's change between two contacts on one III–V crystal": "an error in a change of 0.22 eV, against a bar of 0.40 and 0.17 for predicting no change", "a barrier's change between two nitrides or other such compounds on Si or Ge": "an error in a change of 0.36 eV, against a bar of 0.40 and 0.26 for predicting no change"}}, "notes": ["every interface is clean and at 0 K; the search lets the outer 3 to 4 Å of each crystal mix, which for a reactive metal can take up most or all of the contact, as that may be only 11 Å thick", "the search is short and can miss the lowest arrangement, and the barriers have no image lowering or band bending", "the k-mesh is shifted to leave out the zone's centre, so states at a band's very edge aren't sampled; a negative barrier means that the Fermi level lies in the band, and its size is rough", "VASP supplied the band edges' small steps from the k-mesh to the true extrema, and the spin–orbit shift", "the two mixed elements' chemical potentials differ as the energies of formation of CdSe and CdTe do, or as nearly as the contact allows", "Cd₂SeTe is an ordered crystal, which stands for the alloy with equal parts", "a parent compound's calculated gap is 0.2 to 0.4 eV too narrow, so this crystal's is probably narrower than the real alloy's"], "caution": "Some of these results are doubtful; see the notes after them.", "electron_barrier_eV": -0.23, "hole_barrier_eV": 1.33, "hse06_band_gap_eV": 1.1, "interface_energy_J_per_m2": -4.68, "interface_energy_with_no_reservoir_J_per_m2": -4.38, "values_are": "means over the cells", "cells_without_a_result": 0, "barrier_standard_error_eV": 0.21, "barrier_standard_error_is": "from the difference between a cell's two interfaces", "chemical_potentials_against_the_elements_eV": {"Cd": -0.55, "Se": -0.95, "Te": -0.55, "Ba": 0.0}, "cells": [{"contact_face": "(100)", "contact_strains_percent": [-0.7, -0.7], "area_angstrom2": 101.3, "formula": "Ba23Cd44Se26Te25", "electron_barrier_eV": -0.23, "hole_barrier_eV": 1.33, "interface_energy_J_per_m2": -4.68, "rough_electron_barriers_at_the_semiconductors_upper_and_lower_faces_from_the_field_in_its_middle_eV": [-0.02, -0.44], "depth_of_the_deepest_atom_whose_bonding_differs_from_the_bulks_angstrom": 4.9, "k_mesh": [4, 4, 1], "largest_force_eV_per_angstrom": 0.087, "relaxation_settled": true, "thickest_mixed_layer_angstrom": 10.4, "contact_atoms": 23, "contact_atoms_over_3.6_angstrom_from_the_semiconductors": 0, "structure_from_the_learned_potential": {"lattice_angstrom": [[-9.0, 4.501, 0.0], [-4.5, -9.002, 0.0], [3.184, 3.044, 41.276]], "species": ["Te", "Se", "Se", "Se", "Ba", "Se", "Te", "Ba", "Ba", "Se", "Ba", "Cd", "Cd", "Ba", "Te", "Ba", "Ba", "Te", "Te", "Cd", "Cd", "Cd", "Ba", "Cd", "Ba", "Cd", "Cd", "Cd", "Cd", "Se", "Se", "Se", "Se", "Se", "Cd", "Cd", "Cd", "Cd", "Cd", "Te", "Te", "Te", "Te", "Te", "Cd", "Cd", "Cd", "Cd", "Cd", "Se", "Se", "Se", "Se", "Se", "Cd", "Cd", "Cd", "Cd", "Cd", "Te", "Te", "Te", "Te", "Te", "Cd", "Cd", "Cd", "Cd", "Cd", "Se", "Se", "Se", "Se", "Se", "Cd", "Cd", "Cd", "Cd", "Cd", "Te", "Te", "Te", "Te", "Te", "Cd", "Cd", "Cd", "Cd", "Cd", "Cd", "Ba", "Se", "Se", "Se", "Cd", "Se", "Ba", "Cd", "Cd", "Ba", "Ba", "Te", "Te", "Se", "Ba", "Ba", "Se", "Te", "Ba", "Ba", "Ba", "Ba", "Te", "Te", "Ba", "Ba", "Ba", "Ba"], "cartesian_positions_angstrom": [[-9.286, 1.975, -19.427], [-4.869, -0.2, -19.674], [-7.093, -4.764, -19.526], [-11.556, -2.528, -19.48], [-4.682, -0.116, -16.541], [-6.038, -8.126, -16.291], [-3.644, -3.604, -16.212], [-9.301, 2.253, -15.971], [-7.105, -4.939, -16.313], [-10.473, -5.794, -16.256], [-11.65, -2.572, -16.166], [-7.907, -1.558, -15.159], [-9.268, -0.087, -13.065], [-2.257, 1.029, -13.081], [-5.557, -0.336, -13.316], [-3.909, -3.605, -12.858], [-6.033, 3.181, -12.923], [-12.47, -2.73, -12.746], [-7.242, -4.527, -12.931], [-9.596, 2.547, -11.989], [-9.985, -2.526, -11.29], [-2.854, -1.198, -10.366], [-6.906, -1.728, -10.496], [-4.339, -3.287, -9.049], [-4.502, -7.23, -9.282], [-7.623, 2.2, -9.826], [-10.065, 0.304, -10.204], [-9.229, -4.847, -9.64], [-4.4, 1.222, -9.67], [-11.339, -4.511, -7.811], [-11.324, -0.102, -7.819], [-6.735, -4.498, -8.067], [-6.607, 0.093, -7.94], [-2.218, 0.027, -7.822], [-6.75, 2.25, -6.324], [-11.251, -2.25, -6.324], [-6.75, -6.751, -6.324], [-6.75, -2.25, -6.324], [-2.25, -2.25, -6.324], [-4.5, 2.25, -4.631], [-9.0, -2.25, -4.631], [-4.5, -6.751, -4.631], [-4.5, -2.25, -4.631], [-9.0, 2.25, -4.631], [-9.0, -4.501, -2.94], [-9.0, 0.0, -2.94], [-4.5, -4.501, -2.94], [-4.5, 0.0, -2.94], [0.0, 0.0, -2.94], [-11.251, -4.501, -1.47], [-11.251, 0.0, -1.47], [-6.75, -4.501, -1.47], [-6.75, 0.0, -1.47], [-2.25, 0.0, -1.47], [-6.75, 2.25, 0.0], [-11.251, -2.25, 0.0], [-6.75, -6.751, 0.0], [-6.75, -2.25, 0.0], [-2.25, -2.25, 0.0], [-4.5, 2.25, 1.693], [-9.0, -2.25, 1.693], [-4.5, -6.751, 1.693], [-4.5, -2.25, 1.693], [-9.0, 2.25, 1.693], [-9.0, -4.501, 3.384], [-9.0, 0.0, 3.384], [-4.5, -4.501, 3.384], [-4.5, 0.0, 3.384], [0.0, 0.0, 3.384], [-11.251, -4.501, 4.854], [-11.251, 0.0, 4.854], [-6.75, -4.501, 4.854], [-6.75, 0.0, 4.854], [-2.25, 0.0, 4.854], [-6.75, 2.25, 6.324], [-11.251, -2.25, 6.324], [-6.75, -6.751, 6.324], [-6.75, -2.25, 6.324], [-2.25, -2.25, 6.324], [-4.496, 2.347, 8.171], [-9.04, -2.729, 7.938], [-4.532, -6.709, 8.218], [-4.459, -2.145, 8.034], [-8.992, 2.245, 8.028], [-5.677, 0.12, 9.384], [-8.572, -0.328, 9.149], [-3.748, -4.334, 9.607], [-12.817, -4.52, 9.759], [-10.068, -4.635, 10.077], [-6.949, -1.895, 11.035], [-6.732, -6.459, 11.241], [-10.602, -0.173, 11.11], [-5.043, -3.602, 11.95], [-1.112, -0.432, 11.808], [-9.457, -2.492, 12.039], [-4.896, 0.964, 11.982], [-8.053, 1.556, 11.901], [-3.573, -1.354, 12.237], [-10.811, -4.561, 13.282], [-2.766, -4.89, 14.314], [-7.094, -2.734, 14.794], [-6.244, -6.194, 14.832], [-3.794, -1.709, 15.173], [-8.39, 0.555, 15.009], [-0.567, -0.553, 14.968], [-5.084, 1.495, 15.059], [-7.302, -2.821, 18.279], [-11.738, -0.638, 18.164], [-3.948, -1.775, 18.516], [-6.154, -6.11, 18.325], [-8.386, 0.449, 18.299], [-10.516, -3.922, 18.44], [-9.428, 3.934, 18.351], [-5.028, 1.67, 18.493], [-11.741, -0.531, 21.687], [-9.544, 3.845, 21.702], [-7.23, -2.768, 21.68], [-4.984, 1.574, 21.864]]}, "structure_relaxed_in_r2scan": {"lattice_angstrom": [[-9.0, 4.501, 0.0], [-4.5, -9.002, 0.0], [3.182, 3.051, 41.313]], "species": ["Te", "Se", "Se", "Se", "Ba", "Se", "Te", "Ba", "Ba", "Se", "Ba", "Cd", "Cd", "Ba", "Te", "Ba", "Ba", "Te", "Te", "Cd", "Cd", "Cd", "Ba", "Cd", "Ba", "Cd", "Cd", "Cd", "Cd", "Se", "Se", "Se", "Se", "Se", "Cd", "Cd", "Cd", "Cd", "Cd", "Te", "Te", "Te", "Te", "Te", "Cd", "Cd", "Cd", "Cd", "Cd", "Se", "Se", "Se", "Se", "Se", "Cd", "Cd", "Cd", "Cd", "Cd", "Te", "Te", "Te", "Te", "Te", "Cd", "Cd", "Cd", "Cd", "Cd", "Se", "Se", "Se", "Se", "Se", "Cd", "Cd", "Cd", "Cd", "Cd", "Te", "Te", "Te", "Te", "Te", "Cd", "Cd", "Cd", "Cd", "Cd", "Cd", "Ba", "Se", "Se", "Se", "Cd", "Se", "Ba", "Cd", "Cd", "Ba", "Ba", "Te", "Te", "Se", "Ba", "Ba", "Se", "Te", "Ba", "Ba", "Ba", "Ba", "Te", "Te", "Ba", "Ba", "Ba", "Ba"], "cartesian_positions_angstrom": [[-9.285, 1.971, -19.468], [-4.87, -0.206, -19.698], [-7.087, -4.77, -19.564], [-11.568, -2.528, -19.508], [-4.692, -0.128, -16.55], [-6.028, -8.13, -16.313], [-3.638, -3.606, -16.232], [-9.289, 2.213, -15.961], [-7.102, -4.923, -16.334], [-10.462, -5.792, -16.282], [-11.673, -2.576, -16.159], [-7.956, -1.494, -15.172], [-9.305, -0.164, -13.044], [-2.27, 1.032, -13.074], [-5.621, -0.316, -13.333], [-3.896, -3.558, -12.852], [-6.02, 3.254, -12.91], [-12.491, -2.668, -12.735], [-7.202, -4.524, -12.968], [-9.577, 2.596, -12.011], [-10.015, -2.483, -11.242], [-2.858, -1.145, -10.309], [-6.907, -1.736, -10.458], [-4.31, -3.37, -9.095], [-4.503, -7.308, -9.272], [-7.648, 2.238, -9.814], [-10.11, 0.399, -10.203], [-9.264, -4.836, -9.643], [-4.457, 1.211, -9.877], [-11.325, -4.502, -7.76], [-11.273, -0.081, -7.793], [-6.732, -4.493, -8.042], [-6.637, 0.103, -7.929], [-2.165, -0.006, -7.756], [-6.75, 2.25, -6.324], [-11.251, -2.25, -6.324], [-6.75, -6.751, -6.324], [-6.75, -2.25, -6.324], [-2.25, -2.25, -6.324], [-4.5, 2.25, -4.631], [-9.0, -2.25, -4.631], [-4.5, -6.751, -4.631], [-4.5, -2.25, -4.631], [-9.0, 2.25, -4.631], [-9.0, -4.501, -2.94], [-9.0, 0.0, -2.94], [-4.5, -4.501, -2.94], [-4.5, 0.0, -2.94], [0.0, 0.0, -2.94], [-11.251, -4.501, -1.47], [-11.251, 0.0, -1.47], [-6.75, -4.501, -1.47], [-6.75, 0.0, -1.47], [-2.25, 0.0, -1.47], [-6.75, 2.25, 0.0], [-11.251, -2.25, 0.0], [-6.75, -6.751, 0.0], [-6.75, -2.25, 0.0], [-2.25, -2.25, 0.0], [-4.5, 2.25, 1.693], [-9.0, -2.25, 1.693], [-4.5, -6.751, 1.693], [-4.5, -2.25, 1.693], [-9.0, 2.25, 1.693], [-9.0, -4.501, 3.384], [-9.0, 0.0, 3.384], [-4.5, -4.501, 3.384], [-4.5, 0.0, 3.384], [0.0, 0.0, 3.384], [-11.251, -4.501, 4.854], [-11.251, 0.0, 4.854], [-6.75, -4.501, 4.854], [-6.75, 0.0, 4.854], [-2.25, 0.0, 4.854], [-6.75, 2.25, 6.324], [-11.251, -2.25, 6.324], [-6.75, -6.751, 6.324], [-6.75, -2.25, 6.324], [-2.25, -2.25, 6.324], [-4.502, 2.387, 8.137], [-9.036, -2.746, 7.929], [-4.534, -6.686, 8.174], [-4.463, -2.136, 8.01], [-9.009, 2.249, 7.964], [-5.71, 0.131, 9.341], [-8.506, -0.328, 9.108], [-3.741, -4.334, 9.596], [-12.794, -4.536, 9.672], [-10.083, -4.613, 10.315], [-6.957, -1.833, 11.196], [-6.743, -6.485, 11.194], [-10.559, -0.139, 11.046], [-5.012, -3.668, 11.941], [-1.054, -0.435, 11.799], [-9.478, -2.378, 12.16], [-4.856, 0.824, 11.93], [-7.998, 1.555, 11.901], [-3.496, -1.435, 12.21], [-10.712, -4.479, 13.461], [-2.764, -4.905, 14.251], [-7.117, -2.735, 14.752], [-6.278, -6.206, 14.854], [-3.788, -1.716, 15.169], [-8.392, 0.58, 15.035], [-0.536, -0.577, 14.947], [-5.086, 1.482, 14.998], [-7.296, -2.817, 18.313], [-11.748, -0.633, 18.21], [-3.95, -1.777, 18.493], [-6.152, -6.104, 18.318], [-8.394, 0.448, 18.276], [-10.526, -3.917, 18.378], [-9.443, 3.943, 18.36], [-5.03, 1.668, 18.468], [-11.725, -0.536, 21.709], [-9.539, 3.843, 21.711], [-7.235, -2.765, 21.689], [-4.986, 1.577, 21.851]]}}], "notes_on_the_results": {"notes": ["in cell 1 the two interfaces together are rich in the semiconductor's anions, as the search could choose among a face's endings and add atoms; a real contact with fewer to draw on could have another barrier", "in cell 1 none of the contact's atoms is clear of the semiconductor's, so the Fermi level is the reacted layer's, which needn't be a metal", "at electron barriers under 0.14 eV the Fermi level is inside r²SCAN's own conduction band, whose electrons may hold the barrier up", "in its cell the two crystals have mixed, so the interface isn't abrupt: the barrier there is that of the mixed layer found, and not of the contact's own crystal and face, and the interface energy includes the heat of that reaction, as far as this thin cell and short search let it go", "the search could add or remove atoms at the chemical potentials given, as if from a reservoir, and the interface energy includes what that gained; had the two crystals been their only source, with pure elements left over or the alloy's proportions shifted, the same cells would give −4.38 J/m², or less if those elements reacted in turn", "along (001) this ordered alloy is a stack of pure planes, and the search tried only three of each face's four endings, so which parent compound's layer meets the contact, and a surplus of up to a plane, may come from that limit or from only a slight preference"]}, "run_times": ["structure search with the learned potential PET-MAD (118 atoms): 797 s on 16 vCPUs (AMD EPYC).", "r²SCAN relaxation in our DFT code (118 atoms): 247 s on 16 vCPUs (AMD EPYC).", "r²SCAN single point in our DFT code (118 atoms): 952 s on 60 vCPUs (Intel Xeon)."]}